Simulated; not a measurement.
{"formula": "Ti4TaRh5", "space_group": "P4/mmm", "property": "orbital make-up of the electronic states", "method": {"name": "r²SCAN, with Löwdin's projections of the states", "program": "our DFT code", "known_error": "In our tests on 61 crystals, our DFT code and VASP agreed within 0.05 eV on a centre and 1 point on a share nine times in ten, but another choice of orbitals often changes a share by 10 to 60% of itself, and typically moves a centre by 0.1 eV, or by 0.3 for an early metal's d and 0.7 for a metal's p."}, "notes": ["Our DFT code projects the states on free atoms' orbitals, made orthogonal by Löwdin's method, and our own script averages over energy, so counts and shares are approximate.", "A shell's centre is the mean energy of the middle 80% of its filled states, over all its element's atoms, and its marks are the means around their 10% and 90% points. Its count includes its share of the bonds, so a formally empty shell has one too.", "Energies are from the Fermi level, and states are counted down to −12 eV, or −17 for Ti 3d and Ta 5d. A shell may have gaps between its marks, so its centre is a mean and needn't be a level. Weight in a distant band can pull a mark far out, and the centre too.", "Densities of states are of both spins, and are converged to about 5%, except beside narrow peaks and in dips. Those at the Fermi level are averaged over about 0.1 eV, so beside a steep edge they take in its tail.", "The rest of the states lies in shells that aren't named, such as most elements' outer s, or in no orbital, as between the atoms. Most metals' empty p shells aren't projected on, so their neighbours' counts and shares take in part of that weight.", "These states are calculated without spin–orbit coupling, which would split Ta 5d."], "caution": "The crystal's structure or ground state is in some doubt; see the notes after the results.", "structure": {"cell": {"a": 2.932, "c": 17.34}, "sites": [["Ti", "2g", 0, 0, 0.2044], ["Ti", "2g", 0, 0, 0.4009], ["Ta", "1a", 0, 0, 0], ["Rh", "1d", 0.5, 0.5, 0.5], ["Rh", "2h", 0.5, 0.5, 0.1122], ["Rh", "2h", 0.5, 0.5, 0.2976]], "relaxed_in": "r²SCAN", "starting_structure": "a calculated one from the Alexandria database"}, "values": {"filled_shells": {"Ti 3d": {"electrons_per_atom": 2.7, "centre_eV": -2.68, "lower_mark_eV": -4.9, "upper_mark_eV": -0.3}, "Ta 5d": {"electrons_per_atom": 3.9, "centre_eV": -2.57, "lower_mark_eV": -5.1, "upper_mark_eV": -0.4}, "Rh 4d": {"electrons_per_atom": 8.3, "centre_eV": -3.45, "lower_mark_eV": -5.0, "upper_mark_eV": -1.8}}, "states_at_the_fermi_level_per_eV_per_atom": 0.69, "mean_states_per_eV_per_atom_in_ranges_from_the_fermi_level": {"−1.5 to 0 eV": 0.6, "−0.3 to 0 eV": 0.7, "0 to 0.3 eV": 0.91, "0 to 1.5 eV": 1.32}, "shares_at_the_fermi_level_percent": {"Ti 3d": 56, "Rh 4d": 25, "Ta 5d": 8, "the rest": 11}, "states_at_the_fermi_level_per_eV_per_atom_of_its_element": {"Ti 3d": 0.98, "Ta 5d": 0.57, "Rh 4d": 0.34}}, "ground_state": {"method": "r²SCAN", "program": "our DFT code", "energy_above_hull_meV_per_atom": 36, "magnetic_order": "antiferromagnetic", "kind_of_order_is_decided_in_this_method": false}, "notes_on_the_results": {"notes": ["Within 1.5 eV of the Fermi level the density of states, per eV and atom and averaged over about 0.1 eV, is highest (1.60) at +1.45 eV. Within 1.5 eV of the Fermi level it is lowest (0.51) at −1.45 eV.", "The remaining notes are on the crystal's structure and ground state.", "The magnetic order is undecided, since the lowest states are too close to rank with confidence. DFT often gives a metal weak moments that the real one lacks, so this one's may not be real."]}, "run_times": {"this_property": ["Our DFT code, r²SCAN single point with density of states (10 atoms, 432 k-points, 1,936-point k-mesh for the density of states, spin-polarised): 88 s on 16 vCPUs (AMD EPYC)."]}}